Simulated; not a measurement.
{"formula": "BiCu6O8", "space_group": "Fm-3m", "property": "relaxed structure and formation energy", "method": {"name": "r²SCAN", "program": "dft", "known_error": "On oxides and halides in our tests, it missed measured formation enthalpies by 0.07 eV per atom and volumes by 1% on average. Its competing phases and elements may have used any of our builds. Put on one zero, their energies agreed within 0.13 meV per atom in nine of ten, but about one magnetic run in fifty ended in another state."}, "notes": ["A learned potential took the relaxation's first steps, and DFT finished it. No distortion of lower symmetry was looked for, except any that an order of spins or orbitals brings, so the crystal may be unstable against one.", "The values with spin–orbit coupling rest on a further run, with no atom moved and the spins started along c. All the others leave it out. In our tests on four compounds of Pb, formation energies lay 0.12 eV per atom below measured enthalpies on average without the coupling, and 0.03 below with it.", "The hull is built from a list of measured and predicted phases of these elements, in the same method. Most of those were relaxed by a learned potential and then loosely by DFT, which in a few left the potential's cell as it was.", "In our tests the cohesive energies of 22 transition metals missed by 0.4 eV per atom on average, and a compound carries its elements' errors in proportion.", "Without spin–orbit coupling, which lowers free atoms of Tl, Pb, Bi and Po, the cohesive energy is too high.", "The formation energy is relative to rhombohedral Bi, fcc Cu and O₂ molecules.", "Our list of phases has no other structure of this formula, so none was compared.", "r²SCAN binds monovalent Cu in oxides too weakly against divalent Cu and the metal, by about 0.1 eV for each Cu atom in our test against measurement. So it makes Cu₂O unstable against CuO and Cu, though the real one is stable.", "Its gap is called direct or indirect in the zone of the magnetic cell, which is twice as large as the crystal's primitive cell and folds its bands.", "r²SCAN can choose the wrong magnetic order, or give one to a crystal that really has none."], "caution": "Some of these results are doubtful; see the notes after them.", "values": {"formation_energy_eV_per_atom": -0.781, "energy_above_hull_meV_per_atom": 67, "cohesive_energy_eV_per_atom": 4.01, "band_gap_eV": 0.05, "gap_is_direct": false, "least_direct_gap_eV": 0.18, "density_g_per_cm3": 5.93, "volume_Å3_per_atom": 13.42, "magnetic_order": "antiferromagnetic", "kind_of_order_is_decided_in_this_method": true, "net_moment_μB_per_formula_unit": 0.0, "formation_energy_with_spin_orbit_eV_per_atom": -0.749, "band_gap_with_spin_orbit_eV": 0.0, "dimensions_of_bonding": 3, "is_polar": false, "nearest_neighbours_Å": {"Cu–O": 1.93, "Bi–O": 2.33}, "neighbours": {"Bi": "8 O at 2.33 Å [BiO₈ cube]", "Cu": "4 O at 1.93 Å [CuO₄ square]", "O": "3 Cu at 1.93 Å and 1 Bi at 2.33 Å"}, "shortest_distances_of_other_pairs_Å": {"Bi–Cu": 3.29, "Cu–Cu": 3.29}, "lowest_mixture_of_other_formulas": [{"formula": "CuO", "space_group": "C2/c", "share_of_atoms": 0.533, "formation_energy_eV_per_atom": -0.771, "structure_is_from": "the Materials Project"}, {"formula": "BiCu2O4", "space_group": "I4_1/a", "share_of_atoms": 0.467, "formation_energy_eV_per_atom": -0.937, "structure_is_from": "our own calculations"}], "energy_above_that_mixture_meV_per_atom": 67}, "structure": {"cell": {"a": 9.303}, "sites": [["Bi", "4a", 0, 0, 0], ["Cu", "24d", 0, 0.25, 0.25], ["O", "32f", 0.1447, 0.1447, 0.1447]], "relaxed_in": "r²SCAN", "before_relaxation": {"source": "a calculated one, made by putting other elements into a structure from the Materials Project or the Crystallography Open Database and relaxing it with the learned potential PET-OMat", "space_group": "Fm-3m", "cell": {"a": 9.389}, "sites": [["Bi", "4a", 0, 0, 0], ["Cu", "24d", 0, 0.25, 0.25], ["O", "32f", 0.145, 0.145, 0.145]]}}, "notes_on_the_results": {"notes": ["Through its 8 O, Bi shares edges with 12 Cu. Through its 4 O, Cu shares edges with 2 Bi, and corners with 8 Cu (Cu–O–Cu 117°).", "The relaxed crystal is itself among the listed phases, one from Alexandria.", "In its magnetic order, a distortion strains the crystal by up to 0.3% and shifts atoms by up to 0.02 Å, which is averaged out in the structure that is given.", "With spin–orbit coupling any gap is at most 0.05 eV.", "Without a U, the gap in r²SCAN of a compound with moments on an open d shell can be several times too narrow."]}, "run_times": {"relaxation_and_ground_state": ["r²SCAN single point, 8 runs (15 atoms): from 7 s (5×5×5 k-mesh, light settings) to 32 s (5×5×5 k-mesh, spin-polarised, light settings) on 4 vCPUs, summing to 2.2 min.", "r²SCAN single point, 10 runs (spin-polarised): from 10 s (15 atoms, 5×5×5 k-mesh, light settings) to 42 s (30 atoms, 216 k-points) on 16 vCPUs, summing to 3.3 min.", "r²SCAN relaxation, 4 runs (spin-polarised): from 7 s (15 atoms, 6×6×6 k-mesh, 5 steps) to 36 s (30 atoms, 96 k-points, 6 steps) on 16 vCPUs (AMD EPYC), summing to 90 s.", "r²SCAN single point with band energies, 4 runs (30 atoms, spin-polarised): from 33 s (64 k-points, bands at 11 k-points) to 1.8 min (216 k-points, bands at 80 k-points) on 16 vCPUs (AMD EPYC), summing to 3.9 min.", "r²SCAN+SOC single point with band energies (30 atoms, 64 k-points, bands at 11 k-points): 7.8 min on 16 vCPUs (AMD EPYC).", "Together these used 4.5 vCPU-hours."]}}